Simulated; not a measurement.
{"material": "amorphous SiO₂/largely crystalline HfO₂ with an oxide layer of 75% W and 25% Na", "family": "dipole layers between amorphous silica and largely crystalline hafnia", "design": {"dopant": "W", "codopant": "Na", "share": 25}, "added_cations_1e14_per_cm2": {"Na": 1.81, "W": 5.44}, "method": "Learned potentials made this structure. NEP89 quenched the two films, and PET-MAD relaxed them, and then, with every mass set to 25 u, melted the middle of the stack at 5000 K, held it at 3200 K for 4.5 ps, cooled it to 1400 K in 9 ps and then to 100 K, and relaxed it. r²SCAN at 500 eV (PAW, Γ point, dipole correction) then relaxed it for up to 12 steps, towards 0.12 eV/Å. Atoms tagged 0 stayed where the potentials put them, and those tagged 2 moved as one body. The undoped stacks' and crystalline oxides' values were calculated beforehand in the DFT code, with the same PAW files. A threshold shift is the vacuum step of a blank, which is the same stack with a layer of HfO₂, less this stack's.", "check_against_measurements": "This method missed its check: for six elements, differences between mean shifts were 0.32 V off, where 0.25 was allowed and predicting no change gives 0.44. That supports a large change's direction, and not its size. The other quantities are unchecked. No measured shift was compared for Na. No measured shift was compared for W.", "limits": "There is no silicon channel, gate metal or fixed charge, and the layer was put at the interface by hand. The potentials have no explicit long-range electrostatics. PET-MAD's energies favour large dipoles more than r²SCAN's do, so it probably exaggerates differences between layers. The slab's free faces can set its gap. The melt's height is fixed by an assumed volume for each oxide, which the added thickness mostly repeats.", "note": "This is one small glass. Its step scatters from glass to glass by 0.6 to 1.2 V, depending on the layer, so only the mean of many is a prediction. A state's shares are as the DFT code divides it among the atoms, and another division would give other shares.", "zero_of_the_shifts": "The blank only adds HfO₂ to HfO₂, which should shift nothing, yet its vacuum step lies 0.26 ± 0.05 V from that of the stack with no layer, for an unknown cause. So the zero of these shifts is unsure by about that much, and those from the blank were mostly more negative than the measured ones.", "threshold_shift_of_all_cells_V": {"mean": -0.614, "standard_error": 0.08, "cells": 126, "mean_from_the_stack_with_no_layer": -0.355}, "r2SCAN": {"vacuum_step_hafnia_less_silica_eV": -0.846, "slab_gap_eV": 2.768, "highest_filled_state_shares": {"O": 0.93, "Si": 0.06, "Hf": 0.0, "W": 0.01, "Na": 0.01}, "lowest_empty_state_shares": {"O": 0.41, "Si": 0.01, "Hf": 0.04, "W": 0.54, "Na": 0.0}, "threshold_shift_V": -0.85, "largest_force_left_eV_per_angstrom": 0.105, "dopants": {"Na": {"effective_coordination_number": 3.65, "oxygen_bond_angstrom": 2.334, "share_of_its_oxygens_on_Si": 0.67, "share_of_its_oxygens_on_Hf": 0.0}, "W": {"effective_coordination_number": 4.22, "oxygen_bond_angstrom": 1.817, "share_of_its_oxygens_on_Si": 0.16, "share_of_its_oxygens_on_Hf": 0.52}}, "Si_O_Si_bridges": 45, "oxygens_on_one_Si": 6, "O_O_bonds": 0}, "structure_from_the_learned_potentials": {"cell_angstrom": [10.5, 10.5, 30.0], "elements": "O O O O O Si Si O O O O O O O Si O O Si O O O Si Si Si Si O O Si O O O Si O Si O O O O O O O Si O O O Si O Si O O Si Si O O Si O Si O O Si Si O O O Si O Si O O Si O Si O O O O Hf Hf O Hf Hf O O O O O O O O Hf O O Hf Hf O Hf O Hf Hf O O O Hf O Hf Hf O Hf O Hf O O O O Hf O Hf Hf O Hf O Hf O Hf O O O O O O O O O O O O O O O Hf Hf Hf O O O O O W W O O W O O W O O W Na W O O O O O Na O O O O O", "tags": "000100001100000111100001011101001111100100100110101111101101001110011110211212212211111222212122211111211222112122121222111211122212112221212112111111111111111111111111111", "positions_angstrom": [[8.595, 2.858, 5.126], [7.49, 2.323, 7.436], [4.572, 2.184, 7.72], [5.416, 7.15, 11.934], [8.938, 7.068, 8.377], [7.246, 3.088, 6.027], [4.482, 1.883, 6.131], [7.182, 4.684, 6.309], [7.784, 3.67, 12.031], [3.046, 2.726, 10.004], [0.291, 10.341, 7.79], [3.583, 8.041, 5.674], [9.866, 8.601, 6.084], [5.073, 6.066, 6.238], [10.054, 2.414, 5.728], [9.947, 4.88, 11.552], [1.789, 4.536, 11.654], [4.267, 1.878, 9.332], [5.518, 2.13, 10.43], [5.875, 2.416, 5.447], [7.478, 7.368, 6.276], [3.532, 6.531, 6.278], [8.811, 2.454, 8.358], [5.802, 8.338, 10.926], [6.568, 6.095, 6.812], [8.731, 3.605, 9.488], [2.108, 8.827, 10.13], [5.021, 2.289, 12.027], [2.935, 6.519, 7.798], [3.512, 5.145, 9.823], [10.207, 0.818, 5.39], [3.209, 9.513, 6.261], [6.211, 2.227, 13.126], [0.749, 8.775, 10.981], [1.314, 9.52, 17.24], [2.928, 6.378, 12.903], [8.945, 1.119, 9.296], [2.65, 5.409, 5.464], [6.499, 6.269, 8.433], [3.864, 0.367, 9.64], [4.184, 0.282, 5.886], [2.167, 3.931, 6.005], [0.956, 5.655, 9.457], [8.343, 9.506, 7.903], [10.048, 2.59, 7.338], [7.669, 6.841, 9.384], [4.092, 1.012, 12.416], [9.527, 10.202, 8.8], [4.257, 3.707, 12.108], [0.786, 3.398, 5.302], [3.159, 4.058, 10.977], [4.186, 7.241, 13.055], [9.985, 9.299, 10.056], [4.665, 8.42, 9.795], [0.755, 5.67, 11.078], [2.064, 4.099, 7.64], [3.424, 9.348, 9.407], [3.792, 8.866, 13.034], [1.741, 9.798, 5.666], [8.582, 4.434, 10.881], [8.673, 8.107, 7.108], [3.147, 9.31, 7.864], [0.533, 7.232, 11.465], [5.92, 9.751, 11.762], [4.762, 10.121, 12.883], [3.262, 2.797, 5.6], [2.335, 5.307, 8.71], [7.214, 8.188, 10.157], [5.497, 10.35, 14.293], [7.278, 3.401, 13.55], [8.057, 6.721, 14.278], [0.245, 10.005, 6.2], [3.953, 2.718, 24.808], [7.051, 6.03, 16.897], [3.234, 4.155, 15.581], [1.511, 2.717, 24.868], [9.464, 1.083, 20.71], [2.66, 4.466, 24.442], [9.161, 7.966, 22.854], [0.959, 9.669, 19.291], [0.072, 6.216, 23.344], [9.201, 9.721, 24.804], [5.099, 6.171, 21.087], [2.553, 2.771, 20.417], [10.457, 4.37, 19.171], [5.404, 3.151, 17.064], [9.225, 10.246, 19.142], [9.201, 2.721, 24.806], [6.759, 2.718, 24.861], [2.66, 0.966, 24.442], [6.44, 0.969, 23.043], [7.416, 4.706, 19.572], [7.906, 4.468, 24.435], [3.716, 4.379, 20.778], [1.511, 9.715, 24.867], [0.074, 2.718, 23.338], [9.163, 0.975, 22.85], [9.002, 2.007, 16.126], [6.548, 2.841, 18.994], [5.298, 1.199, 19.321], [10.336, 2.793, 21.282], [0.246, 9.992, 21.186], [2.66, 7.965, 24.444], [4.484, 10.205, 16.75], [0.965, 6.269, 19.572], [5.322, 6.219, 23.334], [6.436, 4.469, 23.044], [7.907, 7.967, 24.436], [7.434, 7.406, 19.402], [3.817, 1.221, 20.778], [3.913, 0.969, 22.856], [10.334, 7.823, 18.8], [6.76, 6.219, 24.859], [3.953, 9.721, 24.813], [8.453, 8.621, 18.346], [3.912, 7.972, 22.857], [3.785, 7.718, 20.815], [7.91, 0.969, 24.433], [1.188, 0.967, 23.052], [0.076, 9.716, 23.337], [10.23, 6.001, 21.108], [9.064, 4.321, 20.714], [5.054, 2.788, 21.286], [5.322, 2.718, 23.335], [6.593, 8.319, 15.709], [8.004, 2.455, 17.753], [7.925, 2.36, 20.486], [1.186, 4.469, 23.056], [1.513, 6.216, 24.874], [3.956, 6.219, 24.81], [2.498, 5.986, 20.916], [6.761, 9.719, 24.862], [4.751, 7.832, 19.021], [4.666, 9.666, 21.04], [9.158, 4.474, 22.851], [3.909, 4.472, 22.854], [9.201, 6.218, 24.815], [2.269, 4.766, 18.481], [1.188, 7.963, 23.055], [4.775, 9.834, 18.704], [5.322, 9.719, 23.338], [6.045, 6.134, 18.812], [10.162, 0.505, 15.466], [6.438, 7.969, 23.045], [7.822, 5.789, 10.55], [9.144, 8.43, 16.435], [0.517, 1.484, 19.166], [3.914, 4.16, 17.161], [0.204, 0.329, 13.633], [0.753, 8.959, 14.423], [6.682, 9.705, 17.909], [6.147, 9.983, 15.98], [0.896, 9.849, 12.143], [7.475, 0.656, 15.828], [1.176, 3.015, 18.399], [8.464, 3.03, 14.555], [1.192, 1.725, 13.544], [6.65, 6.281, 15.126], [7.648, 0.834, 11.308], [0.428, 8.448, 16.096], [2.779, 2.526, 17.737], [0.242, 2.984, 16.883], [2.875, 0.026, 19.356], [6.466, 4.584, 14.335], [1.037, 6.828, 16.215], [1.772, 5.224, 14.311], [4.928, 4.308, 19.187], [4.557, 5.851, 17.248], [5.035, 6.886, 14.444], [9.178, 0.723, 12.886], [2.067, 8.076, 19.807]]}, "structure_after_r2SCAN": {"cell_angstrom": [10.5, 10.5, 30.0], "elements": "O O O O O Si Si O O O O O O O Si O O Si O O O Si Si Si Si O O Si O O O Si O Si O O O O O O O Si O O O Si O Si O O Si Si O O Si O Si O O Si Si O O O Si O Si O O Si O Si O O O O Hf Hf O Hf Hf O O O O O O O O Hf O O Hf Hf O Hf O Hf Hf O O O Hf O Hf Hf O Hf O Hf O O O O Hf O Hf Hf O Hf O Hf O Hf O O O O O O O O O O O O O O O Hf Hf Hf O O O O O W W O O W O O W O O W Na W O O O O O Na O O O O O", "tags": "000100001100000111100001011101001111100100100110101111101101001110011110211212212211111222212122211111211222112122121222111211122212112221212112111111111111111111111111111", "positions_angstrom": [[8.595, 2.858, 5.126], [7.49, 2.323, 7.436], [4.572, 2.184, 7.72], [5.504, 7.139, 11.93], [8.938, 7.068, 8.377], [7.246, 3.088, 6.027], [4.482, 1.883, 6.131], [7.182, 4.684, 6.309], [7.823, 3.672, 12.092], [3.055, 2.748, 10.002], [0.291, 10.341, 7.79], [3.583, 8.041, 5.674], [9.866, 8.601, 6.084], [5.073, 6.066, 6.238], [10.054, 2.414, 5.728], [9.956, 4.866, 11.532], [1.799, 4.518, 11.651], [4.253, 1.873, 9.33], [5.509, 2.082, 10.426], [5.875, 2.416, 5.447], [7.478, 7.368, 6.276], [3.532, 6.531, 6.278], [8.811, 2.454, 8.358], [5.83, 8.353, 10.938], [6.568, 6.095, 6.812], [8.71, 3.596, 9.5], [2.105, 8.79, 10.114], [5.026, 2.231, 12.028], [2.935, 6.519, 7.798], [3.517, 5.156, 9.826], [10.207, 0.818, 5.39], [3.209, 9.513, 6.261], [6.255, 2.153, 13.084], [0.754, 8.761, 10.975], [1.492, 9.211, 17.275], [3.065, 6.282, 12.86], [8.946, 1.117, 9.293], [2.65, 5.409, 5.464], [6.499, 6.269, 8.433], [3.784, 0.386, 9.643], [4.184, 0.282, 5.886], [2.167, 3.931, 6.005], [0.964, 5.659, 9.464], [8.343, 9.506, 7.903], [10.048, 2.59, 7.338], [7.669, 6.835, 9.389], [4.102, 0.962, 12.457], [9.527, 10.202, 8.8], [4.273, 3.659, 12.11], [0.786, 3.398, 5.302], [3.185, 4.068, 10.986], [4.299, 7.174, 13.073], [9.989, 9.295, 10.052], [4.678, 8.467, 9.825], [0.765, 5.662, 11.088], [2.064, 4.099, 7.64], [3.413, 9.351, 9.41], [3.878, 8.79, 13.097], [1.741, 9.798, 5.666], [8.576, 4.425, 10.902], [8.673, 8.107, 7.108], [3.147, 9.31, 7.864], [0.545, 7.224, 11.48], [5.95, 9.747, 11.802], [4.8, 10.086, 12.947], [3.262, 2.797, 5.6], [2.335, 5.307, 8.71], [7.225, 8.196, 10.142], [5.521, 10.332, 14.36], [7.311, 3.303, 13.593], [8.18, 6.391, 14.178], [0.245, 10.005, 6.2], [4.175, 2.314, 24.86], [7.268, 6.022, 16.896], [3.45, 3.76, 15.603], [1.734, 2.314, 24.92], [9.675, 0.682, 20.749], [2.883, 4.063, 24.494], [9.383, 7.563, 22.906], [1.19, 9.274, 19.333], [0.294, 5.812, 23.396], [9.424, 9.318, 24.856], [5.31, 5.781, 21.166], [2.809, 2.373, 20.438], [10.698, 3.973, 19.247], [5.581, 2.721, 17.145], [9.407, 9.841, 19.184], [9.423, 2.317, 24.858], [6.982, 2.315, 24.913], [2.882, 0.563, 24.494], [6.663, 0.566, 23.095], [7.636, 4.363, 19.615], [8.129, 4.065, 24.487], [3.958, 3.985, 20.832], [1.733, 9.311, 24.919], [0.296, 2.315, 23.39], [9.386, 0.571, 22.902], [9.116, 1.843, 16.148], [6.74, 2.49, 19.09], [5.563, 0.772, 19.378], [10.554, 2.386, 21.333], [0.47, 9.615, 21.222], [2.882, 7.562, 24.496], [4.661, 9.833, 16.808], [1.186, 5.875, 19.64], [5.544, 5.815, 23.386], [6.659, 4.066, 23.096], [8.13, 7.564, 24.488], [7.634, 7.086, 19.482], [4.059, 0.805, 20.816], [4.135, 0.566, 22.908], [10.559, 7.411, 18.83], [6.983, 5.816, 24.911], [4.176, 9.318, 24.865], [8.694, 8.212, 18.357], [4.134, 7.569, 22.909], [4.001, 7.326, 20.875], [8.132, 0.566, 24.485], [1.411, 0.564, 23.104], [0.298, 9.313, 23.389], [10.452, 5.602, 21.166], [9.288, 3.92, 20.775], [5.298, 2.392, 21.315], [5.545, 2.315, 23.387], [6.9, 8.229, 15.392], [8.213, 2.21, 17.832], [8.148, 1.99, 20.533], [1.409, 4.066, 23.108], [1.735, 5.812, 24.926], [4.178, 5.815, 24.862], [2.727, 5.573, 20.949], [6.983, 9.316, 24.914], [4.942, 7.429, 19.069], [4.913, 9.26, 21.102], [9.38, 4.071, 22.903], [4.131, 4.069, 22.906], [9.424, 5.814, 24.867], [2.486, 4.392, 18.461], [1.411, 7.559, 23.107], [5.042, 9.429, 18.722], [5.544, 9.316, 23.39], [6.287, 5.805, 18.841], [10.211, 0.281, 15.533], [6.66, 7.566, 23.097], [7.818, 5.779, 10.554], [9.392, 8.104, 16.423], [0.725, 1.087, 19.198], [4.128, 3.786, 17.184], [0.176, 0.194, 13.672], [0.932, 8.891, 14.383], [6.889, 9.237, 17.813], [6.298, 9.778, 15.947], [0.917, 9.844, 12.127], [7.554, 0.518, 15.911], [1.392, 2.623, 18.438], [8.484, 2.853, 14.582], [0.979, 1.707, 13.566], [6.784, 6.164, 15.118], [7.691, 0.791, 11.351], [0.648, 8.235, 16.022], [2.969, 2.133, 17.748], [0.43, 2.653, 16.937], [3.121, -0.388, 19.408], [6.474, 4.431, 14.434], [1.317, 6.637, 16.002], [2.09, 4.987, 14.309], [5.148, 3.978, 19.222], [4.838, 5.453, 17.217], [5.144, 6.77, 14.449], [9.077, 0.403, 13.015], [2.266, 7.686, 19.901]]}, "run_times": ["melt and quench of 2 cells with the learned potential PET-MAD, 64 runs (171 atoms): 2,325 to 6,696 s each on 4 vCPUs (AMD EPYC, Intel Xeon).", "r²SCAN relaxation, 127 runs (171 atoms): 141 to 1,203 s each on 16 vCPUs (AMD EPYC, Intel Xeon).", "HSE06 single point, 4 runs (171 atoms): 728 to 1,085 s each on 16 vCPUs (AMD EPYC, Intel Xeon)."]}